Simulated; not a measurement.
{"formula": "VMo", "space_group": "Imma", "property": "Bader charges", "method": {"name": "r²SCAN, with Bader's analysis of the density", "program": "our DFT code", "known_error": "In our tests on over 100 crystals, our DFT code's and VASP's mean charges of an element differed by 0.01 e in the median, and by about 0.3 e at most, in perchlorates, where our DFT code's match a calculation with all the electrons."}, "notes": ["A Bader charge is not an oxidation state: in a salt it's usually smaller, and in an alloy it also counts how the atoms share the space.", "Our own script averages the atoms' charges, and gives any maximum of the density on a bond between two like atoms of a non-metal or metalloid to those atoms.", "Electrons between the atoms, as in an electride, count as an atom's unless the density has a maximum there."], "values": {"mean_charges_e": {"V": 0.59, "Mo": -0.59}, "mean_basin_volumes_Å3": {"V": 11.2, "Mo": 17.5}}, "structure": {"cell": {"a": 3.066, "b": 4.261, "c": 8.789}, "sites": [["V", "4e", 0, 0.25, 0.1227], ["Mo", "4e", 0, 0.25, 0.6262]], "relaxed_in": "r²SCAN", "starting_structure": "a calculated one from the Alexandria database"}, "ground_state": {"method": "r²SCAN", "program": "our DFT code", "energy_above_hull_meV_per_atom": 0, "magnetic_order": "none"}, "run_times": {"this_property": ["Our DFT code, r²SCAN single point with Bader charges (4 atoms, 3,888 k-points): 38 s on 4 vCPUs (Intel Xeon)."]}}